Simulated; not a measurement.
{"formula": "HfAu5", "space_group": "Cmmm", "property": "Mössbauer parameters", "of": {"nucleus": "197Au"}, "method": {"name": "r²SCAN", "program": "dft", "known_error": "Those of linear gold(I) were 11 to 38% too small, and those of square-planar gold(III) up to 1.9 mm/s off, most of all where the measured one is near zero."}, "notes": ["Spin–orbit coupling is left out, which can move the gradients at and beside Hf and Au. In our tests it moved some heavy elements' by next to nothing, and Bi's in Bi₂Se₃ by over half."], "structure": {"cell": {"a": 4.388, "b": 12.045, "c": 4.096}, "sites": [["Hf", "2a", 0, 0, 0], ["Au", "2c", 0.5, 0, 0.5], ["Au", "4i", 0, 0.337, 0], ["Au", "4j", 0, 0.164, 0.5]], "relaxed_in": "r²SCAN", "starting_structure": "a calculated one from the Alexandria database"}, "values": {"sites": {"Au1": {"isomer_shift_mm_per_s": null, "quadrupole_splitting_mm_per_s": 0.42, "Vzz_1e21_V_per_m2": 3.87, "asymmetry": 0.4, "Vzz_axis": "along a"}, "Au2": {"isomer_shift_mm_per_s": null, "quadrupole_splitting_mm_per_s": 0.67, "Vzz_1e21_V_per_m2": 6.05, "asymmetry": 0.52, "Vzz_axis": "along a"}, "Au3": {"isomer_shift_mm_per_s": null, "quadrupole_splitting_mm_per_s": -0.58, "Vzz_1e21_V_per_m2": -5.4, "asymmetry": 0.32, "Vzz_axis": "along a"}}}, "ground_state": {"method": "r²SCAN", "program": "dft", "energy_above_hull_meV_per_atom": 92, "magnetic_order": "none"}, "notes_on_the_results": {"notes": ["The parameters are for atoms at rest. Velocities are for the γ ray of 77.3 keV. The splitting has the sign of eQVzz, for the ground level's tabulated quadrupole moment Q of +547 mb (Stone, IAEA, INDC(NDS)-0833, 2021). A site's number counts its element's sites in the structure's order.", "At Au1 the isomer shift comes out as +1.84 mm/s.", "At Au2 the isomer shift comes out as +1.15 mm/s.", "At Au3 the isomer shift comes out as +2.36 mm/s.", "By Löwdin's projections in the DFT code, Au1's d orbitals hold 9.64 electrons, and dxy + dx²−y² − (dxz + dyz)/2 − dz² is +0.01, with z along the axis of Vzz; Au2's d orbitals hold 9.69 electrons, and dxy + dx²−y² − (dxz + dyz)/2 − dz² is +0.02, with z along the axis of Vzz; Au3's d orbitals hold 9.65 electrons, and dxy + dx²−y² − (dxz + dyz)/2 − dz² is −0.06, with z along the axis of Vzz. These counts move charge from anions to cations, so they compare only between sites with like neighbours, and to about 0.03 electron. A positive imbalance makes Vzz more positive, but uneven p orbitals, which aren't counted, often outweigh it.", "The isomer shift is against a source in Pt, from the density at the nucleus by a straight line that is fitted to the measured shifts of 12 sites. It misses those by nearly a fifth of their range, so the shift isn't given as a value.", "The remaining notes are on the crystal's structure and ground state.", "Another structure of this formula, one from Alexandria in space group C2/m, lies 28 meV per atom below the crystal."]}, "run_times": {"this_property": ["r²SCAN single point with electric field gradients (6 atoms, 3,900 k-points): 3.5 min on 4 vCPUs (Intel Xeon).", "r²SCAN single point with electric field gradients on a coarser k-mesh as a check (6 atoms, 1,760 k-points): 2.0 min on 4 vCPUs (Intel Xeon).", "r²SCAN single point (6 atoms, 768 k-points): 47 s on 4 vCPUs (Intel Xeon).", "Together these used 25 vCPU-minutes."]}}